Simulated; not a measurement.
{"formula": "Rb2Ni2USe4", "space_group": "P-1", "property": "magnetic ground state among collinear orders", "method": {"name": "r²SCAN+rVV10", "program": "dft", "known_error": "On compounds of Ce, Yb and the actinides in our tests, it told rightly whether a magnet has a net moment or is an antiferromagnet in 29 of 41, and gave moments to 30 of 43 that have no magnetic order. Its competing phases and elements may have used any of our builds. Put on one zero, their energies agreed within 0.13 meV per atom in nine of ten, but about one magnetic run in fifty ended in another state."}, "notes": ["The moments are spins alone, and a site's is that within a sphere whose radius is about 0.4 of its atom's shortest bond.", "A label such as Se1 counts that element's sites, in the structure's order.", "The values with spin–orbit coupling rest on a further run, with no atom moved and the spins started along c. All the others leave it out. A small change in an actinide's spin doesn't show that the coupling matters little.", "The polarisation is averaged over about 0.1 eV, and is negative since it favours the spin of the negative moments.", "A partly filled 5f shell has several states in r²SCAN, and a calculation can end in one that is up to 0.1 eV per atom above the lowest, with another gap and another ranking of the magnetic orders. In our tests, r²SCAN's volumes for metals with moments on uranium ran from 4% too small to 7% too large. An order of the 5f electrons can distort a crystal far more here than it really does: in our tests it strained a cubic one by 3.5%.", "The moments on uranium are the spins alone, without the orbital moment, which opposes the spin and is usually as large or larger. The real moments on uranium, and their order, may be quite different, and in many such metals they vanish.", "The fillings of the 5f orbitals in these states weren't compared, so some of the difference between them may not be a coupling of the spins.", "r²SCAN+rVV10 can give a metal moments that are too large, or that the real one lacks, and can choose the wrong order."], "caution": "Some of these results are doubtful; see the notes after them.", "structure": {"cell": {"a": 4.02, "b": 7.658, "c": 8.115, "alpha": 108.58, "beta": 90.48, "gamma": 104.95}, "sites": [["Rb", "2i", 0.1391, 0.269, 0.5544], ["Ni", "2i", 0.3455, 0.6223, 0.0091], ["U", "1a", 0, 0, 0], ["Se", "2i", 0.1801, 0.4, 0.1708], ["Se", "2i", 0.4744, 0.9449, 0.2268]], "relaxed_in": "r²SCAN+rVV10", "starting_structure": "a calculated one from the Alexandria database"}, "values": {"magnetic_order": "ferrimagnetic", "kind_of_order_is_decided_in_this_method": true, "net_moment_μB_per_formula_unit": 0.0, "site_moments_μB": {"Ni": 0.95, "U": -2.07, "Se1": 0.1, "Se2": 0.07}, "spin_polarisation_at_fermi_level_percent": -100, "whole_band_gap_of_the_insulating_spin_eV": 1.54, "with_spin_orbit": {"sizes_of_spin_moments_μB": {"Ni": 0.93, "U": 1.9}, "net_spin_moment_μB_per_formula_unit": 0.1}, "without_it_on_the_same_k_points": {"sizes_of_spin_moments_μB": {"Ni": 0.95, "U": 2.07}, "net_spin_moment_μB_per_formula_unit": 0.0}, "list_of_orders_from_another_structure_or_filling": [{"order": "spins opposed in none of the Ni–Ni pairs at 2.66 Å, half of the Ni–U pairs at 3.44 Å and half at 7.85 Å", "energy_meV_per_magnetic_atom": -25}, {"order": "spins opposed in half of the Ni–Ni pairs at 2.66 Å, half of the Ni–U pairs at 3.44 Å and half at 7.85 Å", "energy_meV_per_magnetic_atom": -14.2}, {"order": "spins opposed in none of the Ni–Ni pairs at 2.66 Å, all of the Ni–U pairs at 3.44 Å and none at 7.85 Å", "energy_meV_per_magnetic_atom": -10.7}, {"order": "the ground state's order (spins opposed in none of the Ni–Ni pairs at 2.66 Å, all of the Ni–U pairs at 3.44 Å and all at 7.85 Å)", "energy_meV_per_magnetic_atom": -10.7}, {"order": "parallel spins (0.7 μB on Ni)", "energy_meV_per_magnetic_atom": 0}, {"order": "spins opposed in all of the Ni–Ni pairs at 2.66 Å, none of the Ni–U pairs at 3.44 Å and all at 7.85 Å (0.3 μB on Ni)", "energy_meV_per_magnetic_atom": 26}]}, "ground_state": {"method": "r²SCAN+rVV10", "program": "dft", "energy_above_hull_meV_per_atom": 30}, "notes_on_the_results": {"notes": ["By their coarse meshes of k-points, the list's energies can be several meV off.", "The runs in the list of orders had another structure, spin state or filling of the orbitals than the ground state, so their energies don't measure the coupling of its spins.", "The crystal's relaxation began in space group C2/m with 9 atoms in the primitive cell, and didn't keep that symmetry.", "Spins are parallel out to 2.89 Å, and opposed in all of the Ni–U pairs at 3.39 Å and in all at 3.54 Å.", "This is the lowest state found from 13 collinear starts. The list's distances and energies, per Ni or U atom, are from rougher runs with fewer k-points, on the structure to which parallel spins first relaxed. With the two compared states relaxed and with the full k-points, this state lies 36 meV per Ni or U atom below parallel spins. The order that is lowest in the list was relaxed too, and ended clearly higher. The list leaves out further states, from −0.1 up.", "This order ends lower than in the list, after a relaxation that shifts atoms by up to 0.14 Å.", "Parallel spins gain 23 meV per Ni or U atom by a distortion that changes the crystal's symmetry, to which an opposed order led, and the comparison allows for that. Much of that gain may come from another filling of the f orbitals, and not from the atoms' moves.", "It is a half-metal, with its gap in the spin of the positive moments. DFT can miss strong correlation in the 5f bands of uranium, so the real states at the Fermi level may be quite different."]}}